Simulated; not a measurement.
{"formula": "Y5Ir2Ag2", "space_group": "Cmce", "property": "Mössbauer parameters", "of": {"nucleus": "193Ir"}, "method": {"name": "r²SCAN", "program": "dft", "known_error": "These runs use's own PAW data, which differ from the ground state's."}, "notes": ["Spin–orbit coupling is left out, which can move the gradients at and beside Ir. In our tests it moved some heavy elements' by next to nothing, and Bi's in Bi₂Se₃ by over half.", "Where the asymmetry is near 1, the signs and Vzz's axis say little."], "values": {"sites": {"Ir": {"isomer_shift_mm_per_s": 2.29, "quadrupole_splitting_mm_per_s": -2.58, "Vzz_1e21_V_per_m2": -15.0, "asymmetry": 0.85, "Vzz_axis": "towards a neighbouring Ir"}}}, "structure": {"cell": {"a": 15.485, "b": 7.401, "c": 7.636}, "sites": [["Y", "4a", 0, 0, 0], ["Y", "16g", 0.1264, 0.1721, 0.3264], ["Ir", "8f", 0, 0.1287, 0.6318], ["Ag", "8d", 0.212, 0, 0]], "relaxed_in": "r²SCAN", "starting_structure": "a calculated one from the Alexandria database"}, "ground_state": {"method": "r²SCAN", "program": "dft", "energy_above_hull_meV_per_atom": 49, "magnetic_order": "none"}, "notes_on_the_results": {"notes": ["The parameters are for atoms at rest. Velocities are for the γ ray of 73 keV. The splitting has the sign of eQVzz, for the ground level's tabulated quadrupole moment Q of +751 mb (Stone, IAEA, INDC(NDS)-0833, 2021).", "By Löwdin's projections in the DFT code, Ir's d orbitals hold 8.20 electrons, and dxy + dx²−y² − (dxz + dyz)/2 − dz² is +0.04, with z along the axis of Vzz. These counts move charge from anions to cations, so they compare only between sites with like neighbours, and to about 0.03 electron. A positive imbalance makes Vzz more positive, but uneven p orbitals, which aren't counted, often outweigh it.", "The isomer shift is against Ir metal, from the density at the nucleus by a straight line that is fitted to the measured shifts of 7 sites. So few sites make the known error itself unsure, and five of them are complex ions, which we calculated in salts of our own choice."]}, "run_times": {"this_property": ["r²SCAN single point with electric field gradients (18 atoms, 560 k-points): 48 s on 16 vCPUs (Intel Xeon).", "r²SCAN single point with electric field gradients on a coarser k-mesh as a check (18 atoms, 200 k-points): 52 s on 4 vCPUs (Intel Xeon).", "r²SCAN single point (18 atoms, 200 k-points): 44 s on 16 vCPUs (Intel Xeon).", "Together these used 28 vCPU-minutes."]}}